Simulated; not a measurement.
{"formula": "Ca3La2Ag4", "space_group": "P-3m1", "property": "orbital make-up of the electronic states", "method": {"name": "r²SCAN, with Löwdin's projections of the states", "program": "our DFT code", "known_error": "In our tests on 61 crystals, our DFT code and VASP agreed within 0.05 eV on a centre and 1 point on a share nine times in ten, but another choice of orbitals often changes a share by 10 to 60% of itself, and typically moves a centre by 0.1 eV, or by 0.3 for an early metal's d and 0.7 for a metal's p."}, "notes": ["Our DFT code projects the states on free atoms' orbitals, made orthogonal by Löwdin's method, and our own script averages over energy, so counts and shares are approximate.", "A shell's centre is the mean energy of the middle 80% of its filled states, over all its element's atoms, and its marks are the means around their 10% and 90% points. Its count includes its share of the bonds, so a formally empty shell has one too.", "Energies are from the Fermi level, and states are counted down to −12 eV, or −17 for La 5d. A shell may have gaps between its marks, so its centre is a mean and needn't be a level. Weight in a distant band can pull a mark far out, and the centre too.", "Densities of states are of both spins, and are converged to about 5%, except beside narrow peaks and in dips. Those at the Fermi level are averaged over about 0.1 eV, so beside a steep edge they take in its tail.", "The rest of the states lies in shells that aren't named, such as most elements' outer s, or in no orbital, as between the atoms. Most metals' empty p shells aren't projected on, so their neighbours' counts and shares take in part of that weight.", "The empty d shell of Ca is projected on for the shares, and not for the counts.", "The d shells of Ca and La are wide enough to take in part of the neighbours' states, so their weight in the filled states and at the Fermi level can be too high.", "The f shell of La is empty in the free atom, so its count is mixed in from other states, and its weight in the filled states and at the Fermi level depends much on the projection."], "caution": "The crystal's structure or ground state is in some doubt; see the notes after the results.", "structure": {"cell": {"a": 5.279, "c": 10.379}, "sites": [["Ca", "1a", 0, 0, 0], ["Ca", "2d", "1/3", "2/3", 0.4096], ["La", "2d", "1/3", "2/3", 0.7938], ["Ag", "2c", 0, 0, 0.3598], ["Ag", "2d", "1/3", "2/3", 0.0948]], "relaxed_in": "r²SCAN", "starting_structure": "a calculated one from the Alexandria database"}, "values": {"filled_shells": {"La 5d": {"electrons_per_atom": 2.7, "centre_eV": -1.35, "lower_mark_eV": -4.5, "upper_mark_eV": -0.2}, "La 4f": {"electrons_per_atom": 0.1, "centre_eV": -1.72, "lower_mark_eV": -5.1, "upper_mark_eV": -0.1}, "Ag 4d": {"electrons_per_atom": 9.8, "centre_eV": -4.96, "lower_mark_eV": -5.3, "upper_mark_eV": -4.5}}, "states_at_the_fermi_level_per_eV_per_atom": 0.73, "mean_states_per_eV_per_atom_in_ranges_from_the_fermi_level": {"−1.5 to 0 eV": 0.54, "−0.3 to 0 eV": 0.77, "0 to 0.3 eV": 0.67, "0 to 1.5 eV": 1.0}, "shares_at_the_fermi_level_percent": {"La 5d": 42, "Ca 3d": 22, "La 4f": 3, "Ag 4d": 3, "the rest": 30}, "states_at_the_fermi_level_per_eV_per_atom_of_its_element": {"Ca 3d": 0.49, "La 5d": 1.39, "La 4f": 0.11, "Ag 4d": 0.045}}, "ground_state": {"method": "r²SCAN", "program": "our DFT code", "energy_above_hull_meV_per_atom": 77, "magnetic_order": "ferromagnetic", "kind_of_order_is_decided_in_this_method": false}, "notes_on_the_results": {"notes": ["Within 1.5 eV of the Fermi level the density of states, per eV and atom and averaged over about 0.1 eV, is highest (1.71) at the upper end of that range. Within 1.5 eV of the Fermi level it is lowest (0.27) at −1.40 eV.", "The remaining notes are on the crystal's structure and ground state.", "The magnetic order is undecided, since a rougher run with opposed spins, which are slight within the atomic spheres, ended near or below parallel spins and wasn't followed up. DFT often gives a metal weak moments that the real one lacks, so this one's may not be real."]}, "run_times": {"this_property": ["Our DFT code, r²SCAN single point with density of states, 4 runs (9 atoms, 1,372-point k-mesh for the density of states, spin-polarised): from 35 s (256 k-points) to 84 s (864 k-points) on 16 vCPUs (AMD EPYC), summing to 3.8 min.", "Of these, the runs added for the analysis of the shells (methods run: r²SCAN) used 27 vCPU-minutes.", "Of these, the runs added for the analysis of the Fermi level (methods run: r²SCAN) used 33 vCPU-minutes.", "A calculation may also rest on runs that weren't added for it."]}}